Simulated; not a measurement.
{"formula": "Al2Te2O7", "space_group": "C2/c", "property": "band gap under pressure", "method": {"name": "r²SCAN, from cells of slightly less and more volume with the shape and atoms relaxed, at 0 K", "program": "dft", "known_error": "In our tests of r²SCAN on nine mostly stiff crystals without moments, the gap's dE/d ln V was on average 1.0 eV from the measured one and its dE/dP 7 meV per GPa, though a soft crystal's error per GPa can be many times that."}, "notes": ["The slopes leave out spin–orbit coupling, which can change them.", "The remaining notes are on the crystal's structure and ground state.", "The gap in r²SCAN is typically 20 to 30% too narrow, by our tests."], "caution": "Some of these results are doubtful; see the notes after them.", "structure": {"cell": {"a": 7.378, "b": 7.46, "c": 11.446, "beta": 96.55}, "sites": [["Al", "8f", 0.0634, 0.1721, 0.488], ["Te", "8f", 0.2194, 0.4824, 0.1914], ["O", "4e", 0, 0.5909, 0.25], ["O", "8f", 0.0673, 0.048, 0.915], ["O", "8f", 0.0819, 0.3181, 0.0986], ["O", "8f", 0.2166, 0.3052, 0.5928]], "relaxed_in": "r²SCAN", "starting_structure": "a calculated one from the Alexandria database"}, "values": {"gap_slope_with_pressure_meV_per_GPa": null, "gap_slope_with_log_volume_eV": null, "least_direct_gap_slope_with_log_volume_eV": null, "hydrostatic_bulk_modulus_GPa": 43.0}, "ground_state": {"method": "r²SCAN", "program": "dft", "energy_above_hull_meV_per_atom": 93, "band_gap_eV": 3.4, "band_gap_with_spin_orbit_eV": 3.38, "magnetic_order": "none"}, "notes_on_the_results": {"notes": ["With 2% less and more volume (steps of 0.02 in ln V), and the shape and atoms relaxed, the pressure changes by +0.93 and −0.79 GPa, which is a bulk modulus of 43.0 GPa. Each 1% of volume changes a by 0.12%, b by 0.07% and c by 0.77%, and the angles too.", "The r²SCAN gap changes by +90 meV when squeezed and by −54 meV when stretched. Those make no single slope. The squeezed side alone gives a dE/d ln V of −4.49 eV and the stretched side −2.71, and neither counts as a result.", "The least direct gap changes by +100 meV when squeezed and by −72 meV when stretched. Those make no single slope. The squeezed side alone gives a dE/d ln V of −5.02 eV and the stretched side −3.60, and neither counts as a result.", "Its elastic constants didn't settle whether the structure is mechanically stable, and these results are for it with its symmetry kept."]}, "run_times": {"this_property": ["r²SCAN relaxation in a fixed cell, 7 runs (22 atoms, 120 k-points): from 13 s (3 steps) to 25 s (8 steps) on 16 vCPUs (AMD EPYC), summing to 2.5 min.", "r²SCAN single point with band energies, 3 runs (22 atoms, 30 k-points): from 6 s (bands at 43 k-points) to 14 s (bands at 42 k-points) on 16 vCPUs, summing to 29 s.", "Together these used 47 vCPU-minutes."]}}